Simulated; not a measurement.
{"formula": "Rb5SbO4Br2", "space_group": "Amm2", "property": "effective masses", "method": {"name": "r²SCAN+rVV10 without spin–orbit coupling or phonons, as the bare bands' conductivity masses, averaged over each edge's carriers at 300 K", "program": "The DFT code and BoltzTraP2 26.3.1", "known_error": "We have no test on bands as narrow as its holes', whose masses depend strongly on the functional, and whose real carriers often hop as small polarons, while in our tests the electrons' masses of 12 semiconductors were 8% off HSE06's."}, "notes": ["A carrier's mass is the harmonic mean over directions.", "The distance to the next band is the least at one k-point, among the states within 0.1 eV of the edge.", "Spin–orbit coupling on its heavy atoms can change the masses markedly.", "Values are capped at 50 mₑ. A heavier mass is only rough, and the interpolation's noise can make it far too light.", "Coordinates of k are in the reciprocal axes of the conventional cell.", "The remaining notes are on the crystal's structure and ground state.", "The gap in r²SCAN+rVV10 is typically 20 to 30% too narrow, by our tests."], "structure": {"cell": {"a": 8.904, "b": 10.607, "c": 6.793}, "sites": [["Rb", "2a", 0, 0, 0], ["Rb", "8f", 0.301, 0.1785, 0.3423], ["Sb", "2b", 0.5, 0, 0.8542], ["O", "4c", 0.3302, 0, 0.0224], ["O", "4e", 0.5, 0.1429, 0.6864], ["Br", "4d", 0, 0.1823, 0.6128]], "relaxed_in": "r²SCAN+rVV10", "starting_structure": "a calculated one from the Alexandria database"}, "values": {"electron_mass_mₑ": 0.53, "electron_masses_by_direction_mₑ": {"along b": 0.5, "along c": 0.52, "along a": 0.56}, "electron_density_of_states_mass_mₑ": 0.51, "effective_density_of_conduction_states_at_300_K_per_cm3": 9.2e+18, "conduction_bottom_at": "Γ", "distance_to_the_next_conduction_band_eV": 2.18, "hole_mass_mₑ": 4.6, "hole_masses_by_direction_mₑ": {"along c": 2.1, "along b": 6.0, "along a": "over 50"}, "hole_density_of_states_mass_mₑ": 5.3, "effective_density_of_valence_states_at_300_K_per_cm3": 3e+20, "valence_top_at": "zone-boundary point k = (0, 1, 0)", "distance_to_the_next_valence_band_eV": 0.34}, "ground_state": {"method": "r²SCAN+rVV10", "program": "dft", "energy_above_hull_meV_per_atom": 67, "magnetic_order": "none"}, "notes_on_the_results": {"notes": ["Holes, whose edge lies at the zone-boundary point k = (0, 1, 0): 2.09 mₑ along c, 6.02 along b and 190 along a, with a harmonic mean of 4.61. Their density-of-states mass, with all bands and valleys, is 5.27 mₑ. At the edge's own wavevector, the next band lies 0.47 eV lower. Among the states within 0.1 eV of the edge, that vertical distance falls to about 0.34 eV."]}, "run_times": {"this_property": ["r²SCAN+rVV10 single point with band energies, 5 runs (12 atoms, 32 k-points): from 4 s (bands at 37 k-points) to 56 s (bands at 320 k-points) on 16 vCPUs, summing to 1.9 min.", "BoltzTraP2, band interpolation and Boltzmann transport (12 atoms, 4 bands, 324 irreducible k-points): 5 s on 4 vCPUs (AMD EPYC).", "Together these used 30 vCPU-minutes."]}}